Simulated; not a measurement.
{"material": "amorphous SiO₂/largely crystalline HfO₂ with an oxide layer of 75% Mo and 25% P", "family": "dipole layers between amorphous silica and largely crystalline hafnia", "design": {"dopant": "Mo", "codopant": "P", "share": 25}, "added_cations_1e14_per_cm2": {"Mo": 5.44, "P": 1.81}, "method": "Learned potentials made this structure. NEP89 quenched the two films, and PET-MAD relaxed them, and then, with every mass set to 25 u, melted the middle of the stack at 5000 K, held it at 3200 K for 4.5 ps, cooled it to 1400 K in 9 ps and then to 100 K, and relaxed it. r²SCAN at 500 eV (PAW, Γ point, dipole correction) then relaxed it for up to 12 steps, towards 0.12 eV/Å. Atoms tagged 0 stayed where the potentials put them, and those tagged 2 moved as one body. The undoped stacks' and crystalline oxides' values were calculated beforehand in the DFT code, with the same PAW files. A threshold shift is the vacuum step of a blank, which is the same stack with a layer of HfO₂, less this stack's. In trials with P alone, no chain of bonds joined the silica to the hafnia in 3 of 16 cells. The shift of such a cell is that of two separate faces with the oxide between them, and not of a bonded gate stack.", "check_against_measurements": "This method missed its check: for six elements, differences between mean shifts were 0.32 V off, where 0.25 was allowed and predicting no change gives 0.44. That supports a large change's direction, and not its size. The other quantities are unchecked. No measured shift was compared for Mo. No measured shift was compared for P.", "limits": "There is no silicon channel, gate metal or fixed charge, and the layer was put at the interface by hand. The potentials have no explicit long-range electrostatics. PET-MAD's energies favour large dipoles more than r²SCAN's do, so it probably exaggerates differences between layers. The slab's free faces can set its gap. The melt's height is fixed by an assumed volume for each oxide, which the added thickness mostly repeats.", "note": "This is one small glass. Its step scatters from glass to glass by 0.6 to 1.2 V, depending on the layer, so only the mean of many is a prediction. A state's shares are as the DFT code divides it among the atoms, and another division would give other shares.", "zero_of_the_shifts": "The blank only adds HfO₂ to HfO₂, which should shift nothing, yet its vacuum step lies 0.26 ± 0.05 V from that of the stack with no layer, for an unknown cause. So the zero of these shifts is unsure by about that much, and those from the blank were mostly more negative than the measured ones. This layer's mean shift is negative from the blank and positive from the stack with no layer, so the calculation doesn't show which way it moves a threshold.", "r2SCAN": {"vacuum_step_hafnia_less_silica_eV": -2.043, "slab_gap_eV": 2.566, "highest_filled_state_shares": {"Si": 0.03, "O": 0.96, "Hf": 0.0, "Mo": 0.01, "P": 0.0}, "lowest_empty_state_shares": {"Si": 0.02, "O": 0.39, "Hf": 0.02, "Mo": 0.58, "P": 0.0}, "threshold_shift_V": -0.359, "largest_force_left_eV_per_angstrom": 0.053, "dopants": {"Mo": {"effective_coordination_number": 4.07, "oxygen_bond_angstrom": 1.796, "share_of_its_oxygens_on_Si": 0.37, "share_of_its_oxygens_on_Hf": 0.33}, "P": {"effective_coordination_number": 3.96, "oxygen_bond_angstrom": 1.534, "share_of_its_oxygens_on_Si": 0.29, "share_of_its_oxygens_on_Hf": 0.43}}, "Si_O_Si_bridges": 41, "oxygens_on_one_Si": 14, "O_O_bonds": 0}, "structure_from_the_learned_potentials": {"cell_angstrom": [10.5, 10.5, 31.0], "elements": "Si O O O O O Si Si Si O O Si O O O O Si O Si O O Si Si O O O Si O O Si O O Si Si O Si O Si O O Si Si Si O O O O O Si O O O O O O O O O Si O O O Si O Si O Si O O O Si O Hf Hf Hf O O O O O O O O O O O O Hf Hf Hf O O Hf Hf Hf O Hf Hf O Hf Hf O O O O O Hf O O O Hf Hf O Hf O O O Hf O Hf O O O O O O O O Hf O O O O O O Hf Hf Hf O Hf O O O O O O O O O O Mo O P O O O O Mo Mo Mo O O Mo O O O O O O Mo O O P O O", "tags": "1110001011101001010110000001010001111000110010010101001010110110100101012222112221122111111211222121212111221111211122122111122222122121222111221111111111111111111111111111111", "positions_angstrom": [[8.873, 5.042, 11.694], [9.018, 5.048, 10.079], [9.348, 0.016, 12.567], [1.648, 9.165, 5.816], [3.771, 7.743, 5.439], [7.476, 1.032, 6.08], [2.491, 2.328, 12.357], [8.667, 5.42, 8.493], [6.639, 3.099, 12.542], [1.343, 1.161, 12.536], [5.545, 3.005, 11.388], [5.131, 8.196, 6.226], [9.044, 6.644, 12.145], [7.151, 5.95, 8.373], [3.136, 3.356, 7.382], [9.886, 8.262, 14.037], [9.757, 3.975, 6.47], [7.507, 4.416, 12.256], [4.71, 3.02, 7.354], [3.208, 2.089, 10.919], [1.95, 4.379, 9.583], [0.182, 9.459, 6.432], [2.316, 7.725, 6.135], [6.136, 0.165, 8.102], [9.752, 8.157, 6.095], [8.655, 4.036, 7.659], [6.038, 0.501, 6.542], [9.156, 6.092, 17.002], [9.465, 2.635, 5.665], [2.207, 5.049, 11.099], [4.958, 1.707, 6.416], [1.26, 6.576, 5.716], [10.224, 6.617, 6.28], [5.876, 0.82, 16.741], [3.926, 10.394, 20.541], [4.722, 2.117, 10.341], [6.848, 9.762, 13.091], [5.891, 5.716, 7.384], [1.317, 1.88, 8.683], [0.708, 3.971, 7.187], [6.169, 10.103, 9.684], [4.546, 2.865, 14.75], [0.189, 0.71, 8.842], [9.818, 6.382, 7.852], [6.288, 6.093, 10.82], [0.458, 9.828, 8.008], [9.933, 0.17, 5.717], [5.058, 0.551, 10.377], [9.016, 1.282, 6.433], [3.458, 2.286, 13.684], [6.062, 6.858, 6.21], [0.08, 0.359, 10.376], [9.345, 1.273, 8.054], [4.539, 5.926, 8.275], [3.742, 5.592, 11.365], [2.402, 7.455, 7.745], [9.935, 4.234, 12.686], [9.585, 5.311, 5.542], [0.331, 0.036, 11.927], [1.962, 3.853, 12.215], [4.741, 8.423, 7.796], [7.552, 10.479, 10.538], [10.435, 4.61, 14.19], [5.104, 2.772, 8.898], [7.795, 0.22, 12.14], [5.697, 9.625, 5.719], [1.774, 3.389, 8.252], [1.173, 6.246, 11.497], [5.662, 4.224, 6.784], [5.929, 3.22, 13.989], [3.788, 7.325, 8.552], [7.532, 1.767, 12.532], [4.343, 4.553, 25.122], [7.843, 9.805, 25.14], [6.093, 1.888, 24.025], [7.843, 0.773, 23.747], [2.514, 7.722, 21.868], [1.777, 7.677, 19.211], [6.095, 8.511, 25.509], [4.344, 3.3, 23.537], [7.847, 8.554, 23.554], [6.066, 9.84, 21.662], [3.541, 7.586, 16.98], [6.091, 5.7, 25.554], [6.09, 0.454, 25.561], [4.159, 5.226, 20.817], [4.375, 2.289, 19.798], [3.057, 6.029, 19.371], [4.362, 8.648, 21.475], [4.809, 5.873, 16.462], [6.026, 7.326, 21.944], [4.343, 0.772, 23.74], [6.04, 6.206, 20.168], [0.804, 3.595, 21.362], [4.343, 9.807, 25.136], [0.843, 0.774, 23.74], [0.843, 4.554, 25.127], [7.899, 8.911, 21.494], [4.345, 8.552, 23.553], [7.968, 3.44, 21.412], [7.842, 4.552, 25.125], [2.447, 2.375, 17.601], [2.593, 0.457, 25.558], [9.56, 2.014, 21.808], [7.905, 0.125, 20.184], [2.698, 10.292, 17.953], [2.595, 7.142, 24.034], [9.59, 3.261, 25.5], [7.236, 7.938, 19.852], [8.986, 4.598, 15.06], [4.494, 3.403, 21.455], [0.628, 8.37, 21.25], [9.596, 8.513, 25.51], [5.901, 0.746, 20.191], [6.133, 2.085, 21.826], [0.414, 4.047, 17.837], [7.844, 6.028, 23.742], [9.592, 1.891, 24.029], [0.896, 8.582, 16.637], [9.595, 7.144, 24.035], [2.595, 5.701, 25.555], [1.179, 10.185, 20.212], [9.732, 9.822, 21.717], [9.523, 7.366, 21.92], [2.654, 2.474, 21.847], [2.594, 3.261, 25.492], [0.838, 3.3, 23.543], [9.594, 0.456, 25.561], [2.593, 1.89, 24.023], [7.843, 3.301, 23.54], [7.245, 1.751, 16.941], [9.593, 5.701, 25.555], [0.845, 6.025, 23.741], [9.527, 4.527, 21.277], [0.844, 8.551, 23.553], [9.902, 0.728, 20.265], [0.843, 9.808, 25.136], [6.094, 7.143, 24.033], [6.092, 3.259, 25.494], [2.63, 1.134, 19.545], [5.018, 5.604, 18.378], [0.944, 3.689, 15.108], [4.344, 6.026, 23.736], [2.593, 8.513, 25.507], [4.098, 9.673, 14.255], [0.629, 6.076, 14.103], [9.361, 1.529, 18.303], [7.408, 2.65, 19.37], [7.782, 8.314, 17.348], [0.869, 8.968, 12.052], [8.505, 7.33, 18.508], [4.424, 7.566, 19.824], [8.141, 2.359, 18.035], [0.897, 2.196, 19.917], [6.839, 5.216, 16.242], [4.837, 1.761, 15.922], [6.402, 4.604, 21.374], [4.99, 7.092, 11.149], [2.225, 8.595, 17.668], [1.738, 3.797, 16.867], [5.534, 0.36, 18.222], [5.894, 8.576, 10.163], [5.622, 9.001, 14.35], [6.255, 10.091, 15.74], [5.535, 7.448, 15.292], [3.501, 7.697, 10.062], [5.166, 7.76, 12.774], [1.665, 5.001, 20.337], [4.058, 4.237, 15.505], [0.108, 7.393, 12.788], [7.724, 5.728, 19.082], [9.824, 8.171, 19.371], [8.318, 4.968, 16.414], [2.688, 5.266, 17.418], [8.532, 3.719, 17.362]]}, "structure_after_r2SCAN": {"cell_angstrom": [10.5, 10.5, 31.0], "elements": "Si O O O O O Si Si Si O O Si O O O O Si O Si O O Si Si O O O Si O O Si O O Si Si O Si O Si O O Si Si Si O O O O O Si O O O O O O O O O Si O O O Si O Si O Si O O O Si O Hf Hf Hf O O O O O O O O O O O O Hf Hf Hf O O Hf Hf Hf O Hf Hf O Hf Hf O O O O O Hf O O O Hf Hf O Hf O O O Hf O Hf O O O O O O O O Hf O O O O O O Hf Hf Hf O Hf O O O O O O O O O O Mo O P O O O O Mo Mo Mo O O Mo O O O O O O Mo O O P O O", "tags": "1110001011101001010110000001010001111000110010010101001010110110100101012222112221122111111211222121212111221111211122122111122222122121222111221111111111111111111111111111111", "positions_angstrom": [[8.887, 5.093, 11.628], [9.037, 5.035, 10.036], [9.381, 0.055, 12.547], [1.648, 9.165, 5.816], [3.771, 7.743, 5.439], [7.476, 1.032, 6.08], [2.505, 2.367, 12.276], [8.667, 5.42, 8.493], [6.678, 3.147, 12.463], [1.349, 1.227, 12.508], [5.53, 3.087, 11.362], [5.131, 8.196, 6.226], [9.071, 6.69, 12.042], [7.151, 5.95, 8.373], [3.136, 3.356, 7.382], [9.82, 8.253, 13.949], [9.757, 3.975, 6.47], [7.542, 4.473, 12.234], [4.71, 3.02, 7.354], [3.218, 2.079, 10.85], [1.967, 4.407, 9.55], [0.182, 9.459, 6.432], [2.316, 7.725, 6.135], [6.136, 0.165, 8.102], [9.752, 8.157, 6.095], [8.655, 4.036, 7.659], [6.038, 0.501, 6.542], [9.13, 6.386, 16.61], [9.465, 2.635, 5.665], [2.231, 5.1, 11.042], [4.958, 1.707, 6.416], [1.26, 6.576, 5.716], [10.224, 6.617, 6.28], [5.966, 1.028, 16.485], [3.969, 10.724, 20.218], [4.75, 2.135, 10.338], [6.87, 9.808, 12.874], [5.891, 5.716, 7.384], [1.317, 1.88, 8.683], [0.708, 3.971, 7.187], [6.222, 10.126, 9.669], [4.558, 2.958, 14.602], [0.189, 0.71, 8.842], [9.818, 6.382, 7.852], [6.316, 6.112, 10.802], [0.458, 9.828, 8.008], [9.933, 0.17, 5.717], [5.174, 0.592, 10.438], [9.016, 1.282, 6.433], [3.504, 2.315, 13.559], [6.062, 6.858, 6.21], [0.091, 0.365, 10.372], [9.345, 1.273, 8.054], [4.539, 5.926, 8.275], [3.767, 5.628, 11.33], [2.402, 7.455, 7.745], [10.003, 4.27, 12.515], [9.585, 5.311, 5.542], [0.368, 0.076, 11.919], [1.999, 3.896, 12.147], [4.741, 8.423, 7.796], [7.663, 10.484, 10.419], [10.505, 4.672, 13.998], [5.104, 2.772, 8.898], [7.867, 0.279, 12.011], [5.697, 9.625, 5.719], [1.774, 3.389, 8.252], [1.197, 6.305, 11.412], [5.662, 4.224, 6.784], [5.994, 3.23, 13.92], [3.788, 7.325, 8.552], [7.585, 1.827, 12.365], [4.367, 4.9, 24.723], [7.867, 10.153, 24.742], [6.117, 2.236, 23.627], [7.867, 1.121, 23.349], [2.548, 8.028, 21.461], [1.815, 8.017, 18.781], [6.119, 8.858, 25.111], [4.368, 3.647, 23.139], [7.871, 8.902, 23.156], [6.109, 10.146, 21.313], [3.581, 7.831, 16.587], [6.115, 6.048, 25.156], [6.114, 0.802, 25.163], [4.186, 5.563, 20.437], [4.439, 2.6, 19.417], [3.075, 6.371, 19.001], [4.398, 8.965, 21.083], [4.82, 6.067, 16.143], [6.063, 7.65, 21.546], [4.367, 1.12, 23.341], [6.074, 6.532, 19.775], [0.818, 3.926, 20.96], [4.366, 10.154, 24.738], [0.867, 1.121, 23.342], [0.867, 4.902, 24.729], [7.94, 9.218, 21.098], [4.369, 8.9, 23.155], [7.993, 3.773, 21.028], [7.866, 4.9, 24.727], [2.518, 2.639, 17.345], [2.617, 0.804, 25.159], [9.58, 2.349, 21.43], [7.956, 0.428, 19.854], [2.838, 10.582, 17.655], [2.619, 7.49, 23.636], [9.614, 3.608, 25.102], [7.272, 8.266, 19.435], [9.046, 4.707, 14.826], [4.531, 3.739, 21.055], [0.662, 8.692, 20.859], [9.62, 8.86, 25.112], [5.952, 1.055, 19.872], [6.161, 2.429, 21.466], [0.49, 4.334, 17.506], [7.868, 6.376, 23.343], [9.616, 2.239, 23.631], [1.01, 9.008, 16.207], [9.618, 7.491, 23.637], [2.619, 6.049, 25.156], [1.22, 10.506, 19.858], [9.775, 10.135, 21.351], [9.547, 7.688, 21.523], [2.681, 2.784, 21.427], [2.618, 3.609, 25.094], [0.862, 3.648, 23.145], [9.618, 0.804, 25.163], [2.617, 2.237, 23.625], [7.866, 3.648, 23.142], [7.252, 2.083, 16.614], [9.617, 6.049, 25.157], [0.869, 6.373, 23.343], [9.548, 4.853, 20.848], [0.867, 8.899, 23.155], [9.937, 1.041, 19.91], [0.867, 10.155, 24.738], [6.118, 7.491, 23.635], [6.116, 3.606, 25.096], [2.668, 1.458, 19.236], [5.05, 5.872, 18.028], [1.01, 3.722, 14.862], [4.368, 6.373, 23.338], [2.617, 8.861, 25.109], [4.14, 9.784, 14.155], [0.705, 6.139, 13.986], [9.376, 1.774, 17.944], [7.431, 2.899, 19.052], [7.922, 8.686, 16.956], [0.947, 9.033, 12.068], [8.552, 7.651, 18.117], [4.463, 7.898, 19.419], [8.169, 2.63, 17.715], [0.907, 2.518, 19.536], [6.853, 5.348, 15.907], [4.788, 1.89, 15.804], [6.428, 4.926, 20.968], [5.026, 7.121, 11.124], [2.323, 8.925, 17.256], [1.826, 4.032, 16.563], [5.7, 0.506, 17.953], [5.925, 8.606, 10.161], [5.693, 9.159, 14.199], [6.4, 10.36, 15.448], [5.74, 7.667, 15.21], [3.529, 7.725, 10.057], [5.184, 7.786, 12.755], [1.684, 5.338, 19.959], [4.032, 4.362, 15.258], [0.125, 7.451, 12.71], [7.721, 6.051, 18.669], [9.878, 8.468, 19.004], [8.334, 5.19, 16.114], [2.738, 5.548, 17.074], [8.59, 4.016, 17.146]]}, "run_times": ["melt and quench of 2 cells with the learned potential PET-MAD, 64 runs (175 atoms): 2,249 to 5,786 s each on 4 vCPUs (AMD EPYC, Intel Xeon).", "r²SCAN relaxation, 127 runs (175 atoms): 171 to 1,363 s each on 16 vCPUs (AMD EPYC, Intel Xeon).", "HSE06 single point, 3 runs (175 atoms): 626 to 751 s each on 16 vCPUs (AMD EPYC).", "r²SCAN relaxation (175 atoms): 1,046 s on 16 vCPUs (Intel Xeon)."]}